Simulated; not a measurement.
{"formula": "MgHgTe2", "space_group": "I-42d", "property": "point defect", "of": {"defect": "Te vacancy"}, "method": {"name": "r²SCAN+rVV10 supercell at one k-point, searched from several starting structures in PBEsol, corrected for its size, and set against HSE06's band edges", "program": "VASP 6.6.1, with our DFT code for the band edges and the permittivity, and pydefect 0.10.1 for the correction", "known_error": "Seven anion vacancies' levels were 0.6 eV from measured ones on average; formation energies were 0.5 eV off for Schottky and Frenkel pairs, nearly all in halides, and a like calculation of neutral oxygen vacancies was 0.8 eV off."}, "notes": ["Charges from +2 to 0 were calculated, in a supercell of 48 atoms whose images lie 12.1 Å apart. There, at one mean-value k-point, away from Γ, VASP relaxed eight defect structures with PBEsol, and then, with r²SCAN+rVV10, the best at each charge that the defect held. A relaxation stops, often at its first step in the second functional, once it is predicted to gain under 4 meV more in the first or 8 meV in the second, and that gain is counted. One that runs out of steps may have up to 50 meV left. The size correction (after Kumagai and Oba) uses a static permittivity of 12.3 to 13.8 by axis.", "Only the nearest neighbours are listed, so longer bonds may be left out.", "The remaining notes are on the crystal's structure and ground state.", "The gap in r²SCAN+rVV10 is typically 20 to 30% too narrow, by our tests.", "With spin–orbit coupling a gap in r²SCAN+rVV10 is usually too narrow, so it needn't be nearer the real one than the gap without."], "caution": "Some of these results are doubtful; see the notes after them.", "values": {"host_band_gap_eV": 1.63, "stable_charges": null, "transition_levels": [{"charges": "+2/0", "above_valence_band_eV": 0.67, "below_conduction_band_eV": 0.96}], "formation_energy_with_fermi_level_at_valence_band_top_eV": {"+2": 0.45, "0": 1.79}, "formation_energy_with_fermi_level_in_mid_gap_eV": 1.79, "growth_for_these_energies": {"favours_the_defect": "most", "chemical_potentials_from_elements_at_0_K_eV": {"Te": -0.32}, "in_equilibrium_with": ["the phases into which the crystal would decompose, in its place", "elemental Hg", "solid HgTe from the Materials Project"]}, "opposite_growth": {"chemical_potentials_from_elements_at_0_K_eV": {"Te": -0.09}, "in_equilibrium_with": ["the phases into which the crystal would decompose, in its place", "solid MgTe from the Materials Project", "solid MgTe₂ from the Materials Project"], "adds_to_formation_energy_eV": 0.23}}, "structure": {"cell": {"a": 6.464, "c": 13.029}, "sites": [["Mg", "4a", 0, 0, 0], ["Hg", "4b", 0, 0, 0.5], ["Te", "8d", 0.2431, 0.25, 0.125]], "relaxed_in": "r²SCAN+rVV10", "starting_structure": "a calculated one from the Alexandria database"}, "ground_state": {"method": "r²SCAN+rVV10", "program": "our DFT code", "energy_above_hull_meV_per_atom": 15, "magnetic_order": "none"}, "notes_on_the_results": {"notes": ["Aligned by the mean electrostatic potential, HSE06's valence-band top lies 0.24 eV below r²SCAN+rVV10's, and its conduction-band bottom 0.14 eV above r²SCAN+rVV10's, whose gap is 1.25 eV with the supercell's settings. These values leave out spin–orbit coupling, which narrows the ground state's gap by 0.24 eV. Unless it is said below, a deep level stays put while those edges move, so its depth changes by that edge's shift.", "The level (+2/0) takes more than one electron at once (negative U), and there the charge +1 lies 0.51 eV higher with its electron self-trapped (and its self-interaction taken out).", "At a charge of +2, its 2 nearest Mg (at first 2.78 Å away) move about 0.7 Å outwards, and its 2 nearest Hg (at first 2.83 Å away) move about 0.7 Å outwards. At a charge of 0, one Hg atom nearby moves 1.8 Å towards the site, and then has 2 Mg at 3.06 to 3.33 Å and 3 Te at 3.32 to 3.65 Å.", "These energies put the crystal 15 meV per atom above its competing phases of other formulas, which is within the functional's error, so it is taken as level with them, which narrows the chemical potentials' range or fixes them.", "No run was made at a negative charge, since the search stops where PBEsol shows no level of the defect's own for more electrons, so such a state isn't ruled out.", "These further numbers aren't settled. The distortion that traps the electron costs 1.10 eV, so that its light would peak at 0.08 eV.", "A separate search, for the crystal's doping limits, found this defect lower, with a formation energy at the valence-band top of 4.13 eV at a charge of −2. So which charges are stable isn't settled, nor is any level or energy that this undercuts.", "These numbers aren't settled, and are only for information. The charges that came out stable are +2 and 0.", "With the Fermi level at the valence-band top, the formation energy is 1.63 eV at a charge of +1. By these runs that charge is never stable.", "Another form of this crystal is 3 meV per atom lower, so this one may be unstable to a distortion that this supercell can't hold."]}, "run_times": {"this_property": ["Our DFT code, r²SCAN single point, 2 runs (8 atoms): 9 s (32 k-points) and 13 s (147 k-points) on 4 vCPUs (AMD EPYC).", "Our DFT code, r²SCAN single point with band energies, 3 runs (8 atoms): from 9 s (32 k-points, bands at 3 k-points) to 14 s (75 k-points, bands at 4 k-points) on 4 vCPUs (AMD EPYC), summing to 36 s.", "Our DFT code, HSE06 single point (8 atoms, 75 k-points): 50 s on 16 vCPUs (AMD EPYC).", "Our DFT code, r²SCAN DFPT Γ-point phonons, permittivity and Born charges with their ground state (8 atoms, 75 k-points, further k-points of its own for the field's response): 32 s on 16 vCPUs (AMD EPYC).", "pydefect, finite-size charge corrections, 9 runs: 2 to 4 s each on 4 vCPUs, summing to 22 s.", "Its runs, timed or not, include those on the perfect crystal, and any on an element, but not those behind its hull of competing phases."]}}